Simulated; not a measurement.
{"material": "TiAl(101) on MgO(001) (rock salt structure)", "family": "metal films on oxides and halides", "design": {"metal": "TiAl(101)", "substrate": "MgO(001)"}, "interface": "TiAl(101) on MgO(001) (rock salt structure)", "metal_structure": "L1₀", "model": "A clean film on a clean face, at 0 K. It is strained to a common cell with at least six of its atoms to a layer, and never to a smaller one or a multiple of that, even where the two lattices match, so it usually meets the face at many different sites. The work of adhesion is the work to part them, or twice the metal's surface energy if that is less. The contact angle follows from it by the Young–Dupré equation.", "method": "r²SCAN+rVV10 with PAW at 450 eV, in the DFT code. The learned potential PET-MAD searched for the face's reconstruction and the film's placing, and DFT relaxed the lowest that it found, with the ceramic's lower half held and the film's outer layers rigid. There is no dipole correction. Each material's crystal and surface energy, and an insulator's band edges, were calculated once beforehand, and aren't among this design's timed runs.", "check_against_measurements": {"summary": "The work of adhesion was compared with published wetting, mostly read at second hand (Harding 1970, Ogino 1973, Li 1992, Gladkikh 2015, and others). Nearly all is of liquid drops, whose works were divided by 0.78, the median ratio of the liquids' measured tensions to the calculated surface energies. On 46 pairs, changes were 0.73 J/m² off, against 0.84 for predicting none, but changes of substrate alone were no better than predicting none, and Fe, Co and Ni on silica came out about 1 J/m² too low. So the least change is supported only for a change of metal. A single contact angle, fitted to all pairs, does better, at 0.60. Pairs that reacted in the laboratory were left out, though some are allowed here, such as Ti on MgO. The angle was not scored, and the height and the barrier are unchecked. Three pairs that were found later, on Y₂O₃ and BaTiO₃, were missed by 0.4 to 0.6 J/m², and leave those figures nearly as they are. Only 16 of the listed crystals were compared, so the rest are unchecked, as are films of Sb, Bi and compounds.", "properties": {"work of adhesion": {"bar": "missed, with an error in a change of 0.73 J/m² where at most 0.45 was allowed, and 73% of signs right where 80% were needed", "least_change_taken_as_resolved": "0.8 J/m²"}}, "failed": {"a work of adhesion's change between two substrates": "an error in a change of 0.68 J/m², against a bar of 0.45 and 0.60 for predicting no change"}}, "known_limit": "The work to part is the strained film's, while the metal's surface energy is the unstrained one. The contact angle, the cap on the work of adhesion and any interface energy therefore mix the two, and may be biased where the strain changes the film's area by over 5%, as it does in this cell. The size of that bias wasn't calculated.", "warnings": ["The film is perfectly ordered, and none of its elements is let gather at a face. Its contact angle is only formal."], "work_of_adhesion_J_per_m2": 0.73, "work_to_part_J_per_m2": 0.73, "work_to_part_before_sides_relax_J_per_m2": 1.34, "work_to_part_by_PET_MAD_J_per_m2": 0.59, "contact_angle_degrees": 130, "metal_surface_energy_J_per_m2": 2.05, "ceramic_surface_energy_mean_of_both_faces_J_per_m2": 1.26, "first_layer_above_highest_ceramic_atom_angstrom": 2.44, "first_layer_to_nearest_ceramic_atom": {"Al–O": {"least_angstrom": 2.96, "mean_angstrom": 3.32}, "Al–Mg": {"least_angstrom": 3.04, "mean_angstrom": 3.21}, "Ti–O": {"least_angstrom": 1.97, "mean_angstrom": 2.98}, "Ti–Mg": {"least_angstrom": 3.1, "mean_angstrom": 3.21}}, "in_the_top_angstrom_of_a_cell_of_the_bare_face": "1 O and 1 Mg", "area_angstrom2": 88.0, "film_principal_strains": [0.0468, 0.0122], "angle_as_laid_between_film_shortest_in_plane_bond_and_face_shortest_repeat_degrees": 31.0, "k_mesh": [4, 2, 1], "electron_barrier_with_HSE06_edges_eV": 2.94, "ceramic_HSE06_gap_on_its_mesh_eV": 6.61, "barrier_range_over_the_middle_atoms_eV": 0.63, "barrier_definition": "The bulk's HSE06 conduction edge, lined up on the electrostatic potential at the slab's middle atoms, less the slab's r²SCAN+rVV10 Fermi level. The range is the span of those atoms' line-ups. That span is between single sites of a thin, relaxed slab, and isn't the mean's error. In 173 test designs the innermost atoms alone moved the mean by at most about 0.25 eV.", "bulk_HSE06_and_r2SCAN_edges_seconds_on_16_CPUs": 3, "crystals": ["TiAl is indexed in P4/mmm, with a = 2.806 Å, c = 4.057 Å, as DFT relaxed it. It started from the Materials Project's entry mp-1953, which PET-MAD relaxed first."], "structure_relaxed_by_PET_MAD": {"cell_angstrom": [[-5.933, 0.0, 0.0], [-2.966, -14.832, 0.0], [0.0, 0.0, 27.141]], "elements": ["O", "O", "O", "O", "O", "O", "O", "O", "O", "O", "Mg", "Mg", "Mg", "Mg", "Mg", "Mg", "Mg", "Mg", "Mg", "Mg", "O", "O", "O", "O", "O", "O", "O", "O", "O", "O", "Mg", "Mg", "Mg", "Mg", "Mg", "Mg", "Mg", "Mg", "Mg", "Mg", "O", "O", "O", "O", "O", "O", "O", "O", "O", "O", "Mg", "Mg", "Mg", "Mg", "Mg", "Mg", "Mg", "Mg", "Mg", "Mg", "O", "O", "O", "O", "O", "O", "O", "O", "O", "O", "Mg", "Mg", "Mg", "Mg", "Mg", "Mg", "Mg", "Mg", "Mg", "Mg", "Ti", "Ti", "Ti", "Ti", "Ti", "Ti", "Al", "Al", "Al", "Al", "Al", "Al", "Ti", "Ti", "Ti", "Ti", "Ti", "Ti", "Al", "Al", "Al", "Al", "Al", "Al", "Ti", "Ti", "Ti", "Ti", "Ti", "Ti", "Al", "Al", "Al", "Al", "Al", "Al", "Ti", "Ti", "Ti", "Ti", "Ti", "Ti", "Al", "Al", "Al", "Al", "Al", "Al"], "positions_angstrom": [[-4.45, -10.383, 5.5], [-4.45, -7.416, 5.5], [-4.45, -4.45, 5.5], [-4.45, -1.483, 5.5], [-7.416, -10.383, 5.5], [-1.483, -7.416, 5.5], [-1.483, -4.45, 5.5], [-1.483, -1.483, 5.5], [-4.45, -13.349, 5.5], [-7.416, -13.349, 5.5], [-5.933, -11.866, 5.54], [-5.933, -8.9, 5.54], [-5.933, -5.933, 5.54], [-5.933, -2.967, 5.54], [-2.966, -11.866, 5.54], [-2.966, -8.9, 5.54], [-2.966, -5.933, 5.54], [-2.966, -2.967, 5.54], [-2.966, -0.0, 5.54], [-0.0, -0.0, 5.54], [-5.933, -11.866, 7.622], [-5.933, -8.899, 7.622], [-5.933, -5.933, 7.622], [-5.933, -2.966, 7.622], [-2.966, -11.866, 7.622], [-2.966, -8.899, 7.622], [-2.966, -5.933, 7.622], [-2.966, -2.966, 7.622], [-2.966, 0.0, 7.622], [0.0, 0.0, 7.622], [-4.45, -10.383, 7.622], [-4.45, -7.416, 7.622], [-4.45, -4.45, 7.622], [-4.45, -1.483, 7.622], [-7.416, -10.383, 7.622], [-1.483, -7.416, 7.622], [-1.483, -4.45, 7.622], [-1.483, -1.483, 7.622], [-4.45, -13.349, 7.622], [-7.416, -13.349, 7.622], [-4.429, -10.401, 9.732], [-4.47, -7.397, 9.731], [-4.464, -4.474, 9.756], [-4.445, -1.485, 9.722], [-7.433, -10.396, 9.743], [-1.46, -7.401, 9.741], [-1.466, -4.478, 9.747], [-1.486, -1.483, 9.724], [-4.431, -13.325, 9.756], [-7.436, -13.32, 9.748], [-5.929, -11.867, 9.735], [-5.928, -8.898, 9.731], [-5.93, -5.936, 9.655], [-5.929, -2.965, 9.737], [-2.968, -11.863, 9.656], [-2.967, -8.905, 9.726], [-2.971, -5.93, 9.731], [-2.967, -2.955, 9.747], [-2.965, -0.011, 9.745], [-0.004, 0.0, 9.74], [-5.926, -11.863, 11.773], [-5.906, -8.878, 11.788], [-5.953, -6.028, 12.28], [-5.934, -3.007, 11.78], [-2.959, -11.772, 12.293], [-2.979, -8.912, 11.765], [-2.967, -5.936, 11.773], [-2.946, -2.949, 11.864], [-2.984, -0.023, 11.838], [0.009, 0.044, 11.79], [-4.493, -10.354, 11.885], [-4.396, -7.444, 11.886], [-4.41, -4.415, 11.953], [-4.477, -1.476, 11.894], [-7.358, -10.331, 11.925], [-1.54, -7.473, 11.885], [-1.511, -4.442, 11.875], [-1.455, -1.489, 11.906], [-4.496, -13.389, 11.948], [-7.38, -13.354, 11.875], [-7.442, -3.901, 14.954], [-8.904, -1.494, 14.85], [-5.972, -6.216, 14.272], [-8.927, -11.591, 14.285], [-10.459, -8.899, 14.783], [-7.435, -13.951, 14.943], [-5.971, -1.482, 14.802], [-10.396, -13.902, 14.89], [-10.418, -3.925, 14.89], [-7.443, -8.991, 14.786], [-8.962, -6.354, 14.64], [-11.887, -11.395, 14.668], [-10.337, -2.217, 17.069], [-8.846, -14.567, 17.106], [-8.824, -4.69, 17.096], [-11.782, -9.607, 17.072], [-7.376, -7.164, 16.93], [-10.349, -12.081, 16.996], [-7.375, -2.196, 17.084], [-11.815, -14.584, 17.089], [-5.873, -4.732, 17.039], [-8.853, -9.652, 16.976], [-10.348, -7.127, 16.948], [-7.383, -12.052, 16.971], [-5.845, -2.973, 19.333], [-10.294, -15.333, 19.333], [-10.294, -5.445, 19.333], [-7.328, -10.389, 19.333], [-8.811, -7.917, 19.333], [-11.778, -12.861, 19.333], [-8.811, -2.973, 19.333], [-13.261, -15.333, 19.333], [-7.328, -5.445, 19.333], [-10.294, -10.389, 19.333], [-11.778, -7.917, 19.333], [-8.811, -12.861, 19.333], [-7.285, -3.773, 21.641], [-8.768, -1.301, 21.641], [-5.802, -6.245, 21.641], [-8.768, -11.189, 21.641], [-10.251, -8.717, 21.641], [-7.285, -13.661, 21.641], [-5.802, -1.301, 21.641], [-10.251, -13.661, 21.641], [-10.251, -3.773, 21.641], [-7.285, -8.717, 21.641], [-8.768, -6.245, 21.641], [-11.734, -11.189, 21.641]]}, "structure_relaxed_by_DFT": {"cell_angstrom": [[-5.933, 0.0, 0.0], [-2.966, -14.832, 0.0], [0.0, 0.0, 27.141]], "elements": ["O", "O", "O", "O", "O", "O", "O", "O", "O", "O", "Mg", "Mg", "Mg", "Mg", "Mg", "Mg", "Mg", "Mg", "Mg", "Mg", "O", "O", "O", "O", "O", "O", "O", "O", "O", "O", "Mg", "Mg", "Mg", "Mg", "Mg", "Mg", "Mg", "Mg", "Mg", "Mg", "O", "O", "O", "O", "O", "O", "O", "O", "O", "O", "Mg", "Mg", "Mg", "Mg", "Mg", "Mg", "Mg", "Mg", "Mg", "Mg", "O", "O", "O", "O", "O", "O", "O", "O", "O", "O", "Mg", "Mg", "Mg", "Mg", "Mg", "Mg", "Mg", "Mg", "Mg", "Mg", "Ti", "Ti", "Ti", "Ti", "Ti", "Ti", "Al", "Al", "Al", "Al", "Al", "Al", "Ti", "Ti", "Ti", "Ti", "Ti", "Ti", "Al", "Al", "Al", "Al", "Al", "Al", "Ti", "Ti", "Ti", "Ti", "Ti", "Ti", "Al", "Al", "Al", "Al", "Al", "Al", "Ti", "Ti", "Ti", "Ti", "Ti", "Ti", "Al", "Al", "Al", "Al", "Al", "Al"], "positions_angstrom": [[-4.45, -10.383, 5.5], [-4.45, -7.416, 5.5], [-4.45, -4.45, 5.5], [-4.45, -1.483, 5.5], [-7.416, -10.383, 5.5], [-1.483, -7.416, 5.5], [-1.483, -4.45, 5.5], [-1.483, -1.483, 5.5], [-4.45, -13.349, 5.5], [-7.416, -13.349, 5.5], [-5.933, -11.866, 5.54], [-5.933, -8.9, 5.54], [-5.933, -5.933, 5.54], [-5.933, -2.967, 5.54], [-2.966, -11.866, 5.54], [-2.966, -8.9, 5.54], [-2.966, -5.933, 5.54], [-2.966, -2.967, 5.54], [-2.966, -0.0, 5.54], [0.0, -0.0, 5.54], [-5.933, -11.866, 7.622], [-5.933, -8.899, 7.622], [-5.933, -5.933, 7.622], [-5.933, -2.966, 7.622], [-2.966, -11.866, 7.622], [-2.966, -8.899, 7.622], [-2.966, -5.933, 7.622], [-2.966, -2.966, 7.622], [-2.966, 0.0, 7.622], [0.0, 0.0, 7.622], [-4.45, -10.383, 7.622], [-4.45, -7.416, 7.622], [-4.45, -4.45, 7.622], [-4.45, -1.483, 7.622], [-7.416, -10.383, 7.622], [-1.483, -7.416, 7.622], [-1.483, -4.45, 7.622], [-1.483, -1.483, 7.622], [-4.45, -13.349, 7.622], [-7.416, -13.349, 7.622], [-4.432, -10.401, 9.732], [-4.475, -7.397, 9.733], [-4.469, -4.476, 9.754], [-4.448, -1.486, 9.712], [-7.438, -10.398, 9.744], [-1.464, -7.401, 9.738], [-1.466, -4.481, 9.745], [-1.486, -1.485, 9.715], [-4.431, -13.323, 9.749], [-7.438, -13.318, 9.74], [-5.932, -11.868, 9.729], [-5.933, -8.897, 9.724], [-5.932, -5.933, 9.645], [-5.932, -2.967, 9.728], [-2.97, -11.864, 9.644], [-2.972, -8.906, 9.721], [-2.974, -5.929, 9.729], [-2.968, -2.956, 9.735], [-2.964, -0.013, 9.727], [-0.004, -0.001, 9.726], [-5.933, -11.865, 11.764], [-5.922, -8.875, 11.784], [-5.962, -6.024, 12.307], [-5.938, -3.0, 11.771], [-2.975, -11.792, 12.315], [-2.985, -8.918, 11.763], [-2.971, -5.937, 11.764], [-2.957, -2.945, 11.84], [-2.981, -0.024, 11.803], [0.007, 0.038, 11.775], [-4.502, -10.349, 11.848], [-4.402, -7.445, 11.859], [-4.41, -4.397, 11.919], [-4.477, -1.473, 11.835], [-7.365, -10.33, 11.885], [-1.548, -7.471, 11.84], [-1.518, -4.431, 11.852], [-1.458, -1.488, 11.857], [-4.498, -13.407, 11.903], [-7.376, -13.371, 11.835], [-7.433, -3.916, 14.997], [-8.918, -1.485, 14.878], [-5.965, -6.218, 14.27], [-8.933, -11.561, 14.272], [-10.41, -8.91, 14.829], [-7.456, -13.906, 14.971], [-5.973, -1.473, 14.819], [-10.432, -13.884, 14.912], [-10.415, -3.931, 14.926], [-7.442, -8.963, 14.815], [-8.952, -6.352, 14.697], [-11.902, -11.374, 14.722], [-10.346, -2.226, 17.119], [-8.859, -14.568, 17.132], [-8.82, -4.693, 17.151], [-11.774, -9.605, 17.116], [-7.37, -7.169, 16.999], [-10.346, -12.074, 17.045], [-7.38, -2.194, 17.112], [-11.818, -14.576, 17.114], [-5.865, -4.733, 17.083], [-8.844, -9.635, 17.022], [-10.33, -7.139, 17.0], [-7.379, -12.058, 17.017], [-5.835, -2.971, 19.354], [-10.284, -15.332, 19.354], [-10.284, -5.443, 19.354], [-7.318, -10.388, 19.354], [-8.801, -7.915, 19.354], [-11.768, -12.86, 19.354], [-8.801, -2.971, 19.354], [-13.251, -15.332, 19.354], [-7.318, -5.443, 19.354], [-10.284, -10.387, 19.354], [-11.768, -7.915, 19.354], [-8.801, -12.859, 19.354], [-7.275, -3.771, 21.662], [-8.758, -1.299, 21.662], [-5.792, -6.243, 21.662], [-8.758, -11.188, 21.662], [-10.241, -8.715, 21.662], [-7.275, -13.66, 21.662], [-5.792, -1.299, 21.662], [-10.241, -13.66, 21.662], [-10.241, -3.771, 21.662], [-7.275, -8.715, 21.662], [-8.758, -6.243, 21.662], [-11.724, -11.187, 21.662]]}, "notes_on_the_results": {"warnings": ["The ceramic's highest atom, from which the height is taken, is one O that stands 0.47 Å higher than the top of the bare face. It needn't have risen alone."]}, "run_times": ["search of a film's placings with PET-MAD (128 atoms): 99 s on 16 vCPUs (AMD EPYC).", "r²SCAN+rVV10 relaxation of a slab, 5 runs (48 to 128 atoms): 75 to 676 s each on 16 vCPUs (AMD EPYC, Intel Xeon).", "r²SCAN+rVV10 levels of a slab (128 atoms): 134 s on 16 vCPUs (Intel Xeon)."]}